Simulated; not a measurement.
{"formula": "Lu(OH)2Br", "space_group": "P2_1/m", "property": "band gap", "method": {"name": "HSE06, without phonons or spin–orbit coupling, but for the values that name the coupling", "program": "dft", "known_error": "In our tests on crystals other than halides to which it gave 4 to 6 eV, HSE06 missed 14 measured band gaps by 0.4 eV on average, nearly always too narrow, and 28 edges of absorption by as much, either way."}, "notes": ["The change that spin–orbit coupling makes to the gap is from HSE06 made self-consistent with it."], "values": {"band_gap_eV": 5.37, "gap_type": "direct", "valence_top_at": "Γ", "conduction_bottom_at": "Γ", "least_direct_gap_eV": 5.37, "band_gap_with_spin_orbit_eV": 5.2, "least_direct_gap_with_spin_orbit_eV": 5.2}, "structure": {"cell": {"a": 6.172, "b": 3.565, "c": 6.832, "beta": 105.12}, "sites": [["Lu", "2e", 0.2203, 0.25, 0.4002], ["O", "2e", 0.0431, 0.25, 0.6529], ["O", "2e", 0.6068, 0.25, 0.4154], ["H", "2e", 0.1308, 0.25, 0.7932], ["H", "2e", 0.6244, 0.25, 0.2785], ["Br", "2e", 0.7228, 0.25, 0.9227]], "relaxed_in": "r²SCAN+rVV10", "starting_structure": "a calculated one, made by putting other elements into a structure from the Materials Project or the Crystallography Open Database and relaxing it with the learned potential PET-OMat"}, "ground_state": {"method": "r²SCAN+rVV10", "program": "dft", "energy_above_hull_meV_per_atom": 0, "band_gap_eV": 4.52, "magnetic_order": "none"}, "run_times": {"this_property": ["HSE06 single point with band energies (12 atoms, 48 k-points, bands at 3 k-points): 11 s on 16 vCPUs (AMD EPYC).", "r²SCAN+SOC single point with band energies (12 atoms, 48 k-points, with a search for the band edges over many further k-points): 6 s on 16 vCPUs (AMD EPYC).", "HSE06+SOC single point (12 atoms, 48 k-points): 52 s on 16 vCPUs (AMD EPYC).", "r²SCAN single point, 2 runs (12 atoms): 10 s (72 k-points) and 12 s (270 k-points) on 4 vCPUs (Intel Xeon).", "r²SCAN single point with band energies (12 atoms, 72 k-points, bands at 133 k-points): 5 s on 16 vCPUs (AMD EPYC).", "r²SCAN single point with band energies (12 atoms, 72 k-points, bands at 5 k-points): 7 s on 4 vCPUs (Intel Xeon).", "Together these used 22 vCPU-minutes."]}}